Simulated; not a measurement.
{"subject": "Diffusion of one Zr adatom on bare NiAl(110)", "series": ["Adatoms on bare NiAl(110), in which the adatom changes", "Zr adatoms on bare faces of compounds and semiconductors, in which the substrate changes"], "substrate": "The cell has Al₃₂Ni₃₂ and one adatom, in 11.43 × 9.90 Å at 125°, and is 21.6 Å high. The slab was cut from the bulk crystal, with 4 atomic layers. The lowest 2 are held at the bulk's places. Its lattice constants are r²SCAN+rVV10's. The clean slab was relaxed in each semilocal method, also from one random shake, which found nothing lower by over 0.02 eV.", "method": {"r²SCAN+rVV10": "Plane-wave PAW in the DFT code, with a cutoff of 510 eV (the middle of a smooth one), 3 × 3 k-points centred on Γ, Gaussian smearing of 0.15 eV extrapolated to zero, and a dipole correction. Spin is collinear, with a free moment. Each site and saddle is converged to 0.03 eV/Å on DFT's own forces, and each saddle's DFT curvature along its path is negative or nearly zero, unless a doubt says otherwise. Forces had an SCF tolerance of 1e-6 eV an atom, which is looser than the default. Each energy had the default, and the program's search for lower electronic states.", "rev-vdW-DF2": "Converged in the same way in the same cell, with a cutoff of 420 eV. r²SCAN+rVV10's points didn't give its barriers, so it had a search of its own, from those paths.", "RPBE": "Converged in the same way in the same cell, with a cutoff of 420 eV. Its points began at r²SCAN+rVV10's, and it had no search of its own for other sites or paths.", "search": "The learned potential PET-OMat-S v1.0.0 and then PET-OMAD-S v1.0.0, corrected to this case's 25 r²SCAN+rVV10 points, proposed the structures. From 5 unlike places it found 2 sites and traced 2 paths between sites. Exchange with the surface's atoms isn't covered. Every energy here is DFT's, but which sites a saddle joins, and the stability of each point in other directions, rest on that corrected potential.", "left_out": "The energies have no zero-point or thermal part, and no spin–orbit coupling. The cell is neutral, and the surface has no defects but those named."}, "known_errors": ["Against 87 measured barriers on flat faces, mostly of metals, r²SCAN+rVV10's median error is 26% (0.08 eV), more often too high than too low, which misses our mark of 20%. Between cases that share an adatom or a substrate and differ by over 0.1 eV, it has the right order in 169 of 186 pairs, with a mean error of 47% of the mean difference. The measurements have errors too, and those of different laboratories sometimes differ severalfold. Only 9 of them aren't on metals (Ge(001), Si(001), TiO2(110), graphene), and there the median error is 31% (0.09 eV), or 26% in PBEsol.", "Against 26 measured adsorption energies of metal atoms, nearly all on metals, r²SCAN+rVV10's median error is 26% (0.53 eV; always guessing the measured median gives 15%), and it binds too strongly in 21. That misses our mark of 10%.", "A harder search from other starts, begun on another potential, was made for 19 random cases of this sort (4 slower ones, on the less symmetric faces above all, had not ended, and may do worse). It changed 1 of 18 barriers by over 0.03 eV (+0.12 eV), and 3 more had a value in only one of the searches. Rearranged structures are only met by chance, and it met one over 0.1 eV below the usual search's lowest in 4 of those cases. In one its lowest site was 0.1 eV (3%) lower.", "Thicker or wider slabs of this sort weren't tried with an adatom."], "meanings": "An adsorption energy is from the clean slab and the free atom, and is negative where the atom binds. A barrier for hopping is the highest saddle on the lowest route that was found from the adatom's lowest site to a copy of it, less that site's energy. A structure counts as rearranged, and not as a site, if an atom of the slab has left its place, or if the adatom lies over 2 Å below where it would touch the slab from above (by covalent radii).", "energies_eV": {"barrier for hopping, in the easiest direction": {"r²SCAN+rVV10": 0.407, "rev-vdW-DF2": 0.483, "RPBE": 0.398}, "barrier for hopping, in any other direction": {"r²SCAN+rVV10": 0.779, "rev-vdW-DF2": 0.802, "RPBE": 0.695}, "adsorption energy": {"r²SCAN+rVV10": -4.811, "rev-vdW-DF2": -5.094, "RPBE": -4.396}}, "agreement_between_methods": ["The barrier for hopping spans 0.085 eV among these 3 methods, or 20% of their mean size.", "The adsorption energy spans 0.698 eV among these 3 methods, or 15% of their mean size.", "They agree on the sign of each energy that more than one of them gives."], "rates_per_second": {"about": "At 25, 100, 250 and 400 °C, for crossing one copy of that saddle from the site that its barrier counts from, by transition-state theory with no tunnelling or recrossing. Every method takes r²SCAN+rVV10's prefactors, which treat the adatom alone, on a held slab, as a quantum harmonic oscillator. The prefactors haven't been checked against measurements, and an error of 0.1 eV in a barrier changes a rate 49-fold at 25 °C and 5.6-fold at 400 °C.", "hopping, in the easiest direction": {"prefactor": "5.2e12, 5.2e12, 5.2e12, 5.2e12 (from vibrations of 2.8, 3.0 and 5.6 THz at the site, and 1.6 and 5.8 THz across the saddle)", "r²SCAN+rVV10": "6.9e5, 1.7e7, 6.2e8, 4.7e9", "rev-vdW-DF2": "3.6e4, 1.6e6, 1.2e8, 1.3e9", "RPBE": "9.8e5, 2.2e7, 7.6e8, 5.4e9", "fastest_over_slowest": "27, 14, 6.6, 4.3"}, "hopping, in any other direction": {"prefactor": "2.5e12, 2.5e12, 2.5e12, 2.5e12 (from vibrations of 2.8, 3.0 and 5.6 THz at the site, and 3.4 and 5.4 THz across the saddle)", "r²SCAN+rVV10": "1.7e-1, 7.6e1, 7.8e4, 3.7e6", "rev-vdW-DF2": "7.0e-2, 3.7e1, 4.7e4, 2.5e6", "RPBE": "4.5e0, 1.0e3, 5.0e5, 1.6e7", "fastest_over_slowest": "64, 28, 11, 6.3"}}, "routes_in_r²SCAN+rVV10": {"barrier for hopping, in the easiest direction": "The route runs along [001]. On the corrected potential the route has 1 move, of 2.9 Å, and advances by (2.9, 0.0) Å.", "barrier for hopping, in any other direction": "The route runs across [001]. On the corrected potential the route has 2 moves, of 2.5 and 2.5 Å, and advances by (0.0, 4.0) Å."}, "sites_and_saddles_in_r²SCAN+rVV10": {"lowest site": {"nearest_neighbours_A": "2 Ni at 2.41, 1 Al at 2.82, 1 Al at 2.83", "height_over_the_clean_slab's_outermost_atom_A": 1.82, "most_displaced_atom_of_the_slab": "Ni, by 0.13 Å", "adatom's_Bader_charge_e": 0.95, "adatom's_Hirshfeld_moment_muB": 0.73, "cell's_moment_muB": 0.94, "change_in_the_work_function_eV": -1.43, "atoms_around_the_adatom_A": "Zr 0.00 0.00 0.00; Ni 1.48 0.00 -1.89; Ni -1.49 0.00 -1.89; Al 0.00 -2.12 -1.86; Al 0.00 2.13 -1.86; Al 0.00 0.00 -3.87; Al 2.84 -2.02 -1.80; Al -2.85 -2.02 -1.80; Al 2.84 2.03 -1.80; Al -2.85 2.03 -1.80"}, "saddle of the hop in the easiest direction": {"energy_over_the_lowest_site_eV": 0.407, "nearest_neighbours_A": "1 Ni at 2.24", "height_over_the_clean_slab's_outermost_atom_A": 1.82, "most_displaced_atom_of_the_slab": "Ni, by 0.23 Å", "adatom's_Bader_charge_e": 0.96, "adatom's_Hirshfeld_moment_muB": 1.2, "cell's_moment_muB": 1.87, "change_in_the_work_function_eV": -1.29, "adatom's_rough_share_of_the_motion_along_the_path": 0.89, "atoms_around_the_adatom_A": "Zr 0.00 0.00 0.00; Ni -0.01 0.01 -2.24; Al 1.41 -2.06 -1.78; Al 1.41 2.07 -1.78; Al -1.43 -2.06 -1.78; Al -1.43 2.07 -1.78; Ni 2.74 0.00 -1.94; Ni -2.76 0.00 -1.94"}, "saddle of the hop in another direction": {"energy_over_the_lowest_site_eV": 0.779, "nearest_neighbours_A": "2 Al at 2.63, 1 Ni at 2.69, 1 Ni at 2.71", "height_over_the_clean_slab's_outermost_atom_A": 1.89, "most_displaced_atom_of_the_slab": "Al, by 0.27 Å", "adatom's_Bader_charge_e": 0.58, "adatom's_Hirshfeld_moment_muB": 1.28, "cell's_moment_muB": 1.69, "change_in_the_work_function_eV": -1.31, "adatom's_rough_share_of_the_motion_along_the_path": 0.94, "atoms_around_the_adatom_A": "Zr 0.00 0.00 0.00; Al 1.62 -0.02 -2.08; Al -1.62 -0.02 -2.07; Ni 0.00 1.88 -1.92; Ni 0.00 -1.92 -1.92; Ni 0.00 -0.02 -4.01; Ni 2.93 2.04 -2.06; Ni -2.93 2.04 -2.06; Ni 2.93 -2.07 -2.06; Ni -2.93 -2.07 -2.06"}}, "in_the_other_searches": {"rev-vdW-DF2": {"lowest site": {"nearest_neighbours_A": "2 Ni at 2.41, 2 Al at 2.79", "size_of_the_adatom's_moment_muB": 0.0}, "saddle of the easiest hop": {"nearest_neighbours_A": "1 Ni at 2.24", "size_of_the_adatom's_moment_muB": 0.18}}}, "clean_surface": {"work_function_eV": {"r²SCAN+rVV10": 4.87, "rev-vdW-DF2": 4.87, "RPBE": 4.61}, "top_layer's_d_band_centre_from_the_Fermi_level_eV": {"r²SCAN+rVV10": {"Ni": -1.64}}}, "free_atom": {"moment_muB": {"r²SCAN+rVV10": 4.0, "rev-vdW-DF2": 2.0, "RPBE": 2.0}, "note": "Each is that method's lowest state, while the real atom has 2 unpaired electrons (by ASE's table)."}, "run_times": ["r²SCAN+rVV10 relaxation of a clean slab (64 atoms): 407 s on 16 vCPUs (AMD EPYC).", "search for sites and paths on the learned potential PET-OMat-S v1.0.0 (65 atoms): 65 s on 8 vCPUs (Intel Xeon).", "r²SCAN+rVV10 single points that steer the search in the DFT code, 4 runs (65 atoms): 10 to 22 s each on one H100.", "search for sites and paths on the learned potential PET-OMAD-S v1.0.0, corrected to the DFT points so far, 7 runs (65 atoms): 83 to 232 s each on 8 vCPUs (AMD EPYC, Intel Xeon).", "r²SCAN+rVV10 points that settle a minimum, and its search for lower states, in the DFT code (65 atoms): 31 s on one H100.", "r²SCAN+rVV10 points that settle a saddle, and its search for lower states, in the DFT code, 2 runs (65 atoms): 40 to 205 s each on one H100.", "r²SCAN+rVV10 single point of a clean slab, with the search for lower states, in the DFT code (64 atoms): 502 s on 16 vCPUs (AMD EPYC).", "r²SCAN+rVV10 states of a free atom in the DFT code (1 atoms): 112 s on 8 vCPUs (AMD EPYC).", "r²SCAN+rVV10 single points for the adatom's vibrations in the DFT code, 3 runs (65 atoms): 30 to 39 s each on one H100.", "rev-vdW-DF2 relaxation of a clean slab, 2 runs (64 atoms): 36 to 160 s each on 16 vCPUs (AMD EPYC).", "rev-vdW-DF2 single point of a clean slab, with the search for lower states, in the DFT code (64 atoms): 246 s on 16 vCPUs (Intel Xeon).", "rev-vdW-DF2 states of a free atom in the DFT code (1 atoms): 60 s on 8 vCPUs (AMD EPYC).", "rev-vdW-DF2 points that settle a minimum, and its search for lower states, in the DFT code, 2 runs (65 atoms): 31 to 96 s each on one H100.", "rev-vdW-DF2 points that settle a saddle, and its search for lower states, in the DFT code, 3 runs (65 atoms): 41 to 170 s each on one H100.", "rev-vdW-DF2 single points that steer the search in the DFT code, 2 runs (65 atoms): 11 to 17 s each on one H100.", "RPBE relaxation of a clean slab, 2 runs (64 atoms): 27 to 177 s each on 16 vCPUs (AMD EPYC).", "RPBE single point of a clean slab, with the search for lower states, in the DFT code (64 atoms): 148 s on 16 vCPUs (AMD EPYC).", "RPBE states of a free atom in the DFT code (1 atoms): 22 s on 8 vCPUs (AMD EPYC).", "RPBE points that settle a minimum, and its search for lower states, in the DFT code (65 atoms): 36 s on one H100.", "RPBE points that settle a saddle, and its search for lower states, in the DFT code, 2 runs (65 atoms): 26 to 112 s each on one H100."]}